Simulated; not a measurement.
{"material": "amorphous SiO₂/largely crystalline HfO₂ with an oxide layer of 75% Ge and 25% Mg", "family": "dipole layers between amorphous silica and largely crystalline hafnia", "design": {"dopant": "Mg", "codopant": "Ge", "share": 75}, "added_cations_1e14_per_cm2": {"Ge": 5.44, "Mg": 1.81}, "method": "Learned potentials made this structure. NEP89 quenched the two films, and PET-MAD relaxed them, and then, with every mass set to 25 u, melted the middle of the stack at 5000 K, held it at 3200 K for 4.5 ps, cooled it to 1400 K in 9 ps and then to 100 K, and relaxed it. r²SCAN at 500 eV (PAW, Γ point, dipole correction) then relaxed it for up to 12 steps, towards 0.12 eV/Å. Atoms tagged 0 stayed where the potentials put them, and those tagged 2 moved as one body. The undoped stacks' and crystalline oxides' values were calculated beforehand in the DFT code, with the same PAW files. A threshold shift is the vacuum step of a blank, which is the same stack with a layer of HfO₂, less this stack's.", "check_against_measurements": "This method missed its check: for six elements, differences between mean shifts were 0.32 V off, where 0.25 was allowed and predicting no change gives 0.44. That supports a large change's direction, and not its size. The other quantities are unchecked. No measured shift was compared for Ge.", "limits": "There is no silicon channel, gate metal or fixed charge, and the layer was put at the interface by hand. The potentials have no explicit long-range electrostatics. PET-MAD's energies favour large dipoles more than r²SCAN's do, so it probably exaggerates differences between layers. The slab's free faces can set its gap. The melt's height is fixed by an assumed volume for each oxide, which the added thickness mostly repeats.", "note": "This is one small glass. Its step scatters from glass to glass by 0.6 to 1.2 V, depending on the layer, so only the mean of many is a prediction. A state's shares are as the DFT code divides it among the atoms, and another division would give other shares.", "zero_of_the_shifts": "The blank only adds HfO₂ to HfO₂, which should shift nothing, yet its vacuum step lies 0.26 ± 0.05 V from that of the stack with no layer, for an unknown cause. So the zero of these shifts is unsure by about that much, and those from the blank were mostly more negative than the measured ones. This layer's mean shift is negative from the blank and positive from the stack with no layer, so the calculation doesn't show which way it moves a threshold.", "threshold_shift_of_all_cells_V": {"mean": -0.193, "standard_error": 0.07, "cells": 127, "mean_from_the_stack_with_no_layer": 0.063}, "r2SCAN": {"vacuum_step_hafnia_less_silica_eV": -1.941, "slab_gap_eV": 3.756, "highest_filled_state_shares": {"O": 0.96, "Si": 0.0, "Hf": 0.01, "Ge": 0.03, "Mg": 0.0}, "lowest_empty_state_shares": {"O": 0.45, "Si": 0.0, "Hf": 0.46, "Ge": 0.09, "Mg": 0.0}, "threshold_shift_V": 0.572, "largest_force_left_eV_per_angstrom": 0.081, "dopants": {"Ge": {"effective_coordination_number": 4.08, "oxygen_bond_angstrom": 1.775, "share_of_its_oxygens_on_Si": 0.23, "share_of_its_oxygens_on_Hf": 0.73}, "Mg": {"effective_coordination_number": 5.32, "oxygen_bond_angstrom": 2.098, "share_of_its_oxygens_on_Si": 0.33, "share_of_its_oxygens_on_Hf": 0.67}}, "Si_O_Si_bridges": 42, "oxygens_on_one_Si": 12, "O_O_bonds": 0}, "structure_from_the_learned_potentials": {"cell_angstrom": [10.5, 10.5, 29.0], "elements": "O O Si O O O O Si Si O O Si O O O Si O O Si Si Si O O Si O O O Si O O Si Si O O O O O Si Si O O O Si Si O O Si O O Si O O O O O O O O O Si O Si Si O O O O Si Si O O Si Hf O O O Hf Hf O O O Hf O Hf O Hf Hf O O Hf Hf O O O O Hf O O O O Hf Hf O Hf Hf O O O O O O O O O Hf Hf Hf Hf O O O O O Hf O O Hf O O O O Hf O O O Hf Hf O O O Hf O O O O O Ge O O O Ge O Ge Mg O O O O Ge O O Mg O Ge O Ge", "tags": "1000101110101100011011011111001100111011010100010001010111100101000010001122121211112122222221222112121221121122111212221221111111121222112212211111111111111111111111", "positions_angstrom": [[9.576, 2.445, 11.033], [0.514, 7.755, 8.18], [7.578, 5.099, 6.218], [5.448, 2.96, 7.572], [10.448, 10.334, 11.139], [6.96, 9.418, 6.001], [0.097, 7.666, 11.841], [8.868, 3.768, 11.745], [2.61, 0.537, 9.652], [1.35, 4.02, 5.634], [3.549, 5.461, 15.981], [0.034, 3.964, 6.618], [1.29, 1.495, 9.759], [1.245, 9.495, 16.18], [3.249, 5.728, 5.864], [6.077, 6.374, 8.472], [7.47, 6.648, 5.644], [9.623, 6.34, 9.681], [10.256, 1.17, 10.23], [3.808, 7.034, 6.628], [6.101, 3.311, 10.765], [7.465, 4.2, 10.998], [5.039, 7.69, 5.799], [7.716, 10.192, 12.528], [9.948, 4.981, 11.863], [7.613, 10.011, 10.886], [6.785, 1.99, 10.2], [5.608, 6.948, 11.576], [6.71, 7.757, 7.905], [0.316, 5.029, 7.81], [6.6, 0.42, 9.961], [1.477, 8.669, 14.813], [4.504, 6.445, 8.002], [2.979, 3.756, 7.705], [7.424, 1.162, 12.906], [4.369, 0.009, 13.315], [8.345, 3.639, 13.31], [4.164, 3.02, 8.529], [9.055, 3.759, 14.826], [9.013, 9.376, 12.994], [4.05, 3.232, 5.381], [1.433, 6.03, 10.188], [5.555, 2.891, 5.966], [10.472, 9.214, 12.32], [9.461, 0.794, 8.812], [3.743, 1.508, 8.938], [9.966, 0.881, 7.282], [5.21, 0.033, 10.647], [0.534, 10.145, 6.97], [2.902, 4.169, 6.114], [2.411, 9.718, 8.709], [6.064, 6.54, 10.076], [6.595, 4.036, 5.454], [7.014, 7.081, 12.43], [0.008, 2.388, 7.006], [6.657, 9.384, 13.667], [4.682, 8.295, 11.736], [4.678, 5.758, 12.125], [2.865, 10.392, 11.146], [0.559, 6.25, 8.82], [9.084, 4.483, 6.052], [4.278, 9.877, 11.785], [1.488, 8.949, 7.624], [4.849, 3.801, 9.816], [8.576, 0.774, 6.472], [6.12, 1.372, 5.791], [6.996, 5.216, 7.753], [7.029, 0.372, 6.727], [10.483, 6.27, 11.058], [2.605, 8.134, 6.738], [6.599, 0.377, 8.351], [6.583, 7.89, 6.28], [1.82, 3.921, 15.424], [2.834, 9.054, 19.944], [6.431, 5.513, 23.611], [1.512, 0.265, 21.805], [4.293, 3.568, 19.427], [2.623, 9.012, 22.087], [5.704, 6.87, 14.846], [9.289, 3.763, 21.606], [5.538, 7.063, 17.744], [4.21, 7.432, 16.033], [0.648, 3.163, 18.966], [9.296, 3.794, 19.556], [3.989, 2.015, 23.575], [1.445, 9.198, 18.156], [0.036, 0.261, 23.192], [4.042, 0.266, 21.611], [9.237, 2.014, 23.566], [2.626, 2.014, 22.096], [7.873, 5.512, 22.083], [9.236, 5.517, 23.562], [6.432, 9.008, 23.611], [7.748, 0.293, 17.867], [1.18, 2.013, 23.619], [5.288, 0.259, 23.196], [4.039, 3.762, 21.612], [5.403, 1.884, 18.858], [2.769, 0.516, 18.025], [6.758, 3.76, 21.804], [4.189, 7.392, 19.361], [5.286, 7.26, 23.189], [0.124, 7.648, 17.764], [5.287, 3.761, 23.197], [7.875, 2.012, 22.088], [8.065, 5.512, 19.952], [2.738, 5.551, 19.759], [1.509, 3.763, 21.805], [5.679, 3.948, 17.276], [2.846, 3.635, 18.046], [9.286, 7.261, 21.6], [6.759, 0.261, 21.801], [0.056, 9.049, 19.746], [5.336, 5.369, 19.596], [7.011, 2.023, 17.196], [0.034, 3.762, 23.194], [9.752, 6.749, 16.149], [2.623, 5.514, 22.089], [1.179, 5.515, 23.613], [9.291, 0.266, 21.604], [1.064, 2.319, 16.364], [4.037, 7.26, 21.605], [6.432, 2.009, 23.615], [4.141, 0.302, 19.502], [8.452, 1.974, 19.998], [3.052, 2.04, 20.087], [9.149, 0.112, 19.462], [8.163, 7.039, 17.844], [5.962, 1.333, 15.45], [8.72, 5.127, 15.614], [3.017, 7.792, 17.762], [0.034, 7.262, 23.186], [0.296, 0.603, 18.399], [1.506, 7.263, 21.794], [3.989, 9.01, 23.561], [7.873, 9.011, 22.081], [6.835, 5.509, 18.253], [8.03, 8.918, 19.872], [6.757, 7.262, 21.794], [1.181, 9.009, 23.611], [9.47, 7.345, 19.447], [9.238, 9.013, 23.556], [3.987, 5.515, 23.566], [0.943, 5.189, 16.918], [8.161, 2.614, 15.603], [5.288, 9.158, 19.242], [1.524, 1.864, 17.933], [5.358, 3.062, 12.217], [1.081, 9.489, 13.452], [7.973, 3.702, 18.067], [4.387, 4.338, 13.048], [3.04, 8.263, 14.72], [4.599, 4.056, 15.905], [6.714, 2.551, 13.926], [0.104, 3.706, 14.472], [8.353, 7.832, 15.199], [5.573, 4.168, 14.434], [3.519, 2.764, 15.659], [1.502, 4.853, 18.579], [0.606, 7.286, 14.86], [5.324, 9.288, 16.125], [6.753, 8.868, 17.913], [2.763, 4.209, 13.525], [7.058, 7.617, 14.109], [0.047, 5.522, 19.47], [5.425, 10.324, 14.727]]}, "structure_after_r2SCAN": {"cell_angstrom": [10.5, 10.5, 29.0], "elements": "O O Si O O O O Si Si O O Si O O O Si O O Si Si Si O O Si O O O Si O O Si Si O O O O O Si Si O O O Si Si O O Si O O Si O O O O O O O O O Si O Si Si O O O O Si Si O O Si Hf O O O Hf Hf O O O Hf O Hf O Hf Hf O O Hf Hf O O O O Hf O O O O Hf Hf O Hf Hf O O O O O O O O O Hf Hf Hf Hf O O O O O Hf O O Hf O O O O Hf O O O Hf Hf O O O Hf O O O O O Ge O O O Ge O Ge Mg O O O O Ge O O Mg O Ge O Ge", "tags": "1000101110101100011011011111001100111011010100010001010111100101000010001122121211112122222221222112121221121122111212221221111111121222112212211111111111111111111111", "positions_angstrom": [[9.594, 2.442, 10.99], [0.514, 7.755, 8.18], [7.578, 5.099, 6.218], [5.448, 2.96, 7.572], [10.452, 10.325, 11.113], [6.96, 9.418, 6.001], [0.081, 7.644, 11.785], [8.857, 3.746, 11.678], [2.615, 0.536, 9.643], [1.35, 4.02, 5.634], [3.549, 5.266, 15.845], [0.034, 3.964, 6.618], [1.3, 1.495, 9.75], [1.223, 9.269, 16.054], [3.249, 5.728, 5.864], [6.077, 6.374, 8.472], [7.47, 6.648, 5.644], [9.611, 6.326, 9.659], [10.27, 1.164, 10.212], [3.808, 7.034, 6.628], [6.132, 3.271, 10.704], [7.473, 4.189, 10.909], [5.039, 7.69, 5.799], [7.716, 10.086, 12.479], [9.914, 4.972, 11.861], [7.623, 9.91, 10.837], [6.83, 1.939, 10.198], [5.59, 6.885, 11.55], [6.71, 7.757, 7.905], [0.316, 5.029, 7.81], [6.621, 0.371, 9.954], [1.511, 8.494, 14.673], [4.504, 6.445, 8.002], [2.979, 3.756, 7.705], [7.385, 1.045, 12.843], [4.365, -0.076, 13.273], [8.29, 3.535, 13.21], [4.164, 3.02, 8.529], [9.051, 3.549, 14.695], [9.037, 9.335, 12.97], [4.05, 3.232, 5.381], [1.416, 5.999, 10.188], [5.555, 2.891, 5.966], [10.48, 9.184, 12.267], [9.461, 0.794, 8.812], [3.743, 1.508, 8.938], [9.966, 0.881, 7.282], [5.223, -0.009, 10.626], [0.534, 10.145, 6.97], [2.902, 4.169, 6.114], [2.411, 9.718, 8.709], [6.046, 6.479, 10.064], [6.595, 4.036, 5.454], [7.028, 7.002, 12.349], [0.008, 2.388, 7.006], [6.666, 9.257, 13.619], [4.68, 8.24, 11.691], [4.656, 5.714, 12.129], [2.873, 10.369, 11.121], [0.559, 6.25, 8.82], [9.084, 4.483, 6.052], [4.276, 9.821, 11.739], [1.488, 8.949, 7.624], [4.864, 3.792, 9.802], [8.576, 0.774, 6.472], [6.12, 1.372, 5.791], [6.996, 5.216, 7.753], [7.029, 0.372, 6.727], [10.463, 6.24, 11.035], [2.605, 8.134, 6.738], [6.599, 0.377, 8.351], [6.583, 7.89, 6.28], [1.794, 3.656, 15.23], [2.815, 8.819, 19.759], [6.41, 5.265, 23.409], [1.491, 0.017, 21.603], [4.284, 3.342, 19.231], [2.602, 8.764, 21.885], [5.783, 6.7, 14.777], [9.268, 3.515, 21.405], [5.548, 6.851, 17.593], [4.22, 7.22, 15.886], [0.642, 2.928, 18.766], [9.289, 3.554, 19.362], [3.968, 1.767, 23.374], [1.444, 8.954, 18.013], [0.015, 0.013, 22.99], [4.021, 0.017, 21.409], [9.216, 1.766, 23.365], [2.605, 1.766, 21.894], [7.852, 5.264, 21.881], [9.215, 5.269, 23.361], [6.411, 8.76, 23.41], [7.759, 0.047, 17.676], [1.159, 1.765, 23.417], [5.266, 0.011, 22.994], [4.018, 3.514, 21.41], [5.407, 1.637, 18.714], [2.784, 0.271, 17.825], [6.737, 3.512, 21.602], [4.191, 7.155, 19.182], [5.265, 7.012, 22.988], [0.174, 7.367, 17.62], [5.266, 3.513, 22.995], [7.854, 1.764, 21.887], [8.058, 5.27, 19.763], [2.725, 5.286, 19.569], [1.488, 3.515, 21.604], [5.632, 3.704, 17.168], [2.85, 3.403, 17.84], [9.265, 7.013, 21.398], [6.738, 0.013, 21.6], [0.03, 8.803, 19.57], [5.332, 5.14, 19.425], [7.019, 1.795, 17.062], [0.013, 3.514, 22.993], [9.814, 6.544, 15.972], [2.602, 5.266, 21.888], [1.158, 5.267, 23.411], [9.27, 0.018, 21.402], [1.042, 2.058, 16.185], [4.016, 7.012, 21.404], [6.41, 1.761, 23.414], [4.141, 0.069, 19.309], [8.431, 1.733, 19.791], [3.024, 1.802, 19.876], [9.135, -0.129, 19.269], [8.18, 6.792, 17.658], [5.942, 1.174, 15.381], [8.772, 4.924, 15.487], [3.022, 7.553, 17.598], [0.013, 7.014, 22.985], [0.312, 0.365, 18.263], [1.485, 7.015, 21.593], [3.968, 8.762, 23.36], [7.852, 8.763, 21.88], [6.833, 5.284, 18.074], [8.013, 8.674, 19.673], [6.736, 7.014, 21.592], [1.16, 8.761, 23.41], [9.464, 7.092, 19.257], [9.217, 8.765, 23.355], [3.966, 5.267, 23.365], [0.936, 4.94, 16.711], [8.158, 2.412, 15.466], [5.278, 8.922, 19.096], [1.53, 1.609, 17.748], [5.377, 2.986, 12.139], [1.125, 9.403, 13.371], [7.968, 3.489, 17.883], [4.388, 4.237, 12.96], [3.079, 8.103, 14.579], [4.55, 3.824, 15.798], [6.672, 2.428, 13.834], [0.083, 3.428, 14.282], [8.432, 7.671, 15.062], [5.551, 4.025, 14.361], [3.505, 2.518, 15.466], [1.491, 4.604, 18.378], [0.664, 7.094, 14.677], [5.309, 9.108, 16.034], [6.753, 8.648, 17.764], [2.753, 4.049, 13.376], [7.097, 7.493, 14.028], [0.039, 5.271, 19.277], [5.411, 10.167, 14.658]]}, "run_times": ["melt and quench of 2 cells with the learned potential PET-MAD, 64 runs (166 atoms): 1,960 to 6,501 s each on 4 vCPUs (AMD EPYC, Intel Xeon).", "r²SCAN relaxation, 128 runs (166 atoms): 92 to 930 s each on 16 vCPUs (AMD EPYC, Intel Xeon).", "HSE06 single point, 4 runs (166 atoms): 463 to 975 s each on 16 vCPUs (AMD EPYC, Intel Xeon)."]}